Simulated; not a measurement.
{"formula": "Tl3IBr2", "space_group": "P-3m1", "property": "refractive index and optical absorption", "method": {"name": "r²SCAN with spin–orbit coupling, by independent particles, with the shift that would give HSE06's gap without the coupling, and without excitons, local fields or phonons", "program": "dft", "known_error": "In our tests it missed 15 measured gaps of compounds of Tl, Pb or Bi by 0.4 eV on average, mostly too low, and eight refractive indices were 4% too high."}, "notes": ["Each transition is smeared by 0.1 eV, which limits how well an onset is placed.", "In our tests on five halides of Tl or Pb, HSE06's gap with the coupling was 0.4 to 1.0 eV narrower than the measured one.", "The remaining notes are on the crystal's structure and ground state.", "Without spin–orbit coupling, the gap in r²SCAN+rVV10 of a halide of Tl or Pb is typically about 10% too narrow.", "With spin–orbit coupling a gap in r²SCAN+rVV10 is usually too narrow, so it needn't be nearer the real one than the gap without."], "structure": {"cell": {"a": 4.773, "c": 11.507}, "sites": [["Tl", "1a", 0, 0, 0], ["Tl", "2d", "1/3", "2/3", 0.3169], ["I", "1b", 0, 0, 0.5], ["Br", "2d", "1/3", "2/3", 0.8411]], "relaxed_in": "r²SCAN+rVV10", "starting_structure": "a guess, made by putting other elements into another crystal's structure, and relaxing or resizing it with learned potentials"}, "values": {"refractive_index_at_long_wavelengths": 2.34, "electronic_permittivity": 5.48, "refractive_index_at_589_nm": 2.57, "birefringence_at_long_wavelengths": 0.006, "birefringence_at_589_nm": 0.008, "abbe_number": null, "onset_of_direct_absorption_at_1_per_μm_eV": 2.38, "onset_above_band_gap_eV": 0.06, "onset_of_direct_absorption_at_10_per_μm_eV": 3.14, "direct_absorption_at_589_nm_per_μm": 0, "efficiency_of_an_ideal_solar_cell_0.5_μm_thick_by_direct_absorption_percent": 14.5}, "ground_state": {"method": "r²SCAN+rVV10", "program": "dft", "energy_above_hull_meV_per_atom": 30, "magnetic_order": "none"}, "notes_on_the_results": {"notes": ["Every transition is moved up by 0.30 eV, which without the coupling would make the least direct gap 2.64 eV, as in HSE06. The coupling narrows r²SCAN's least direct gap by 0.32 eV, to 2.01 eV, which the shift makes 2.32 eV. It narrows r²SCAN's band gap by 0.32 eV, and the same change turns the 2.64 eV in HSE06 into 2.32 eV.", "The polarisations' onsets lie close together: their spread, from where one reaches 1 per μm to where all do, is 0.01 eV.", "Up to 9 eV, the mean ε₂, smoothed by 0.1 eV, has peaks of 9.4 at 4.9 eV and 3.5 at 8.3 eV.", "The mean index rises by 0.2444 from 656 to 486 nm, for an Abbe number of 6.4, which doesn't count, since the crystal absorbs at or near those wavelengths.", "Sunlight (AM1.5G) offers 8.7 mA/cm² above the band gap of 2.32 eV, of which a film 500 nm thick on a mirror, with no reflection at its front, absorbs 7.8. With only the radiative loss of a perfect absorber with that gap, a film's efficiency would be 14.5%.", "Without the coupling, by the same functional and shift, absorption would reach 1 per μm at 2.71 eV, which is 0.07 eV above its band gap of 2.64 eV; the index at 589 nm would be 2.43; a film's efficiency would be 8.4%."]}, "run_times": {"this_property": ["r²SCAN single point, 2 runs (6 atoms): 9 s (50 k-points) and 12 s (243 k-points) on 4 vCPUs (Intel Xeon).", "r²SCAN single point with band energies, 2 runs (6 atoms, 50 k-points): 8 s (bands at 30 k-points) and 10 s (bands at 52 k-points) on 4 vCPUs (Intel Xeon).", "HSE06 single point with band energies (6 atoms, 50 k-points, bands at 2 k-points): 27 s on 16 vCPUs (Intel Xeon).", "r²SCAN+SOC single point with band energies (6 atoms, 50 k-points, with a search for the band edges over many further k-points): 5 s on 16 vCPUs (Intel Xeon).", "r²SCAN+SOC single point with independent-particle optics (6 atoms, 144 k-points, 9,216-point k-mesh for the optics, 148 bands): 9.9 min on 16 vCPUs (Intel Xeon).", "r²SCAN single point with independent-particle optics (6 atoms, 144 k-points, 9,216-point k-mesh for the optics, 74 bands): 65 s on 16 vCPUs (Intel Xeon).", "r²SCAN single point with independent-particle optics (6 atoms, 72 k-points, 74 bands, k·p interpolation between the k-points): 42 s on 4 vCPUs (Intel Xeon).", "Together these used 3.2 vCPU-hours."]}}